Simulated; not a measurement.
{"formula": "Y3PdAl3Si2", "space_group": "P-62m", "property": "electric field gradients and quadrupole couplings", "method": {"name": "r²SCAN", "program": "our DFT code", "known_error": "In our tests on 74 crystals, 83 quadrupole couplings of various elements lay typically 10% from the measured ones, and within 25% four times in five, though small ones can be far off."}, "notes": ["The gradients are for atoms at rest. Vzz is the tensor's principal value of largest size. A coupling is the size of eQVzz/h, for the isotope's tabulated quadrupole moment Q (Stone, IAEA, INDC(NDS)-0833, 2021).", "The gradient at Pd is what is left of large parts that cancel. In our repeats of gradients over 0.3 × 10²¹ V/m² that passed our other checks, our DFT code's and VASP's sizes differed by over a quarter at 3 of 36 sites of Pd and 12 of 55 of Pt."], "caution": "Some of these results are doubtful; see the notes after them.", "structure": {"cell": {"a": 6.884, "c": 4.252}, "sites": [["Y", "3f", 0.4174, 0, 0], ["Pd", "1a", 0, 0, 0], ["Al", "3g", 0.7632, 0, 0.5], ["Si", "2d", "1/3", "2/3", 0.5]], "relaxed_in": "r²SCAN", "starting_structure": "a calculated one from the Open Quantum Materials Database"}, "values": {"sites": {"Y": {"Vzz_1e21_V_per_m2": -1.43, "asymmetry": 0.36}, "Pd": {"Vzz_1e21_V_per_m2": 0.52, "asymmetry": 0.0, "isotope": "105Pd", "quadrupole_coupling_size_MHz": 8.37, "highest_NQR_line_MHz": 2.51}, "Al": {"Vzz_1e21_V_per_m2": -1.65, "asymmetry": 0.06, "Vzz_axis": "along c", "isotope": "27Al", "quadrupole_coupling_size_MHz": 5.84, "highest_NQR_line_MHz": 1.75}, "Si": {"Vzz_1e21_V_per_m2": -3.81, "asymmetry": 0.0}}}, "ground_state": {"method": "r²SCAN", "program": "our DFT code", "energy_above_hull_meV_per_atom": 0, "magnetic_order": "none"}, "notes_on_the_results": {"notes": ["By Löwdin's projections, Al's p orbital along the axis of Vzz holds 0.91 electrons, and the two across it 0.71 each on average. These counts move charge from anions to cations, so they compare only between sites with like neighbours, and to about 0.03 electron. In our tests an imbalance of under 0.2 electron followed the gradient poorly.", "At Y, Pd and Si, a coarser mesh of k-points may change the gradient by up to a quarter, or by 0.04 × 10²¹ V/m² where it is small."]}, "run_times": {"this_property": ["Our DFT code, r²SCAN single point with electric field gradients (9 atoms, 2,736 k-points): 12 s on 16 vCPUs (AMD EPYC).", "Our DFT code, r²SCAN single point with electric field gradients (9 atoms, 1,500 k-points): 25 s on 4 vCPUs (AMD EPYC).", "Our DFT code, r²SCAN single point (9 atoms, 588 k-points): 17 s on 4 vCPUs (AMD EPYC).", "Together these used 6.0 vCPU-minutes."]}}